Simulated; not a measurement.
{"formula": "Ba3Bi2ThO9", "space_group": "P-3m1", "property": "electric field gradients and quadrupole couplings", "method": {"name": "r²SCAN", "program": "dft", "known_error": "In our tests on 74 crystals, 83 quadrupole couplings of various elements lay typically 10% from the measured ones, and within 25% four times in five, though small ones can be far off."}, "notes": ["The gradients are for atoms at rest. Vzz is the tensor's principal value of largest size. A coupling is the size of eQVzz/h, for the isotope's tabulated quadrupole moment Q (Stone, IAEA, INDC(NDS)-0833, 2021, and for Bi arXiv:2503.19488). A site's number counts its element's sites in the structure's order. The gradients are calculated with harder PAW data than usual, which can change the gradients at elements other than Bi by about a tenth.", "Spin–orbit coupling is left out, which can move the gradients at and beside Bi and Th. In our tests it moved some heavy elements' by next to nothing, and Bi's in Bi₂Se₃ by over half."], "caution": "Some of these results are doubtful; see the notes after them.", "values": {"sites": {"Ba1": {"Vzz_1e21_V_per_m2": 2.11, "asymmetry": 0.0, "isotope": "137Ba", "quadrupole_coupling_size_MHz": 12.0, "highest_NQR_line_MHz": 6.01}, "Ba2": {"Vzz_1e21_V_per_m2": -0.71, "asymmetry": 0.0, "isotope": "137Ba", "quadrupole_coupling_size_MHz": 4.06, "highest_NQR_line_MHz": 2.03}, "Bi": {"Vzz_1e21_V_per_m2": -2.65, "asymmetry": 0.0, "Vzz_axis": "along c", "isotope": "209Bi", "quadrupole_coupling_size_MHz": 27.0, "highest_NQR_line_MHz": 4.5}, "Th": {"Vzz_1e21_V_per_m2": -6.7, "asymmetry": 0.0, "isotope": "229Th", "quadrupole_coupling_size_MHz": 504, "highest_NQR_line_MHz": 151}, "O1": {"Vzz_1e21_V_per_m2": 10.3, "asymmetry": 0.0, "isotope": "17O", "quadrupole_coupling_size_MHz": 6.37, "highest_NQR_line_MHz": 1.91}, "O2": {"Vzz_1e21_V_per_m2": 3.44, "asymmetry": 0.05, "isotope": "17O", "quadrupole_coupling_size_MHz": 2.13, "highest_NQR_line_MHz": 0.638}}}, "structure": {"cell": {"a": 6.268, "c": 7.704}, "sites": [["Ba", "1a", 0, 0, 0], ["Ba", "2d", "1/3", "2/3", 0.3135], ["Bi", "2d", "1/3", "2/3", 0.8345], ["Th", "1b", 0, 0, 0.5], ["O", "3e", 0.5, 0, 0], ["O", "6i", 0.1696, 0.8304, 0.671]], "relaxed_in": "r²SCAN", "starting_structure": "a calculated one from the Alexandria database"}, "ground_state": {"method": "r²SCAN", "program": "dft", "energy_above_hull_meV_per_atom": 55, "magnetic_order": "none"}, "notes_on_the_results": {"notes": ["By Löwdin's projections, Bi's p orbital along the axis of Vzz holds 0.57 electrons, and the two across it 0.56 each on average. These counts move charge from anions to cations, so they compare only between sites with like neighbours, and to about 0.03 electron. In our tests an imbalance of under 0.2 electron followed the gradient poorly.", "At Ba1, Ba2, Th, O1 and O2, a coarser mesh of k-points may change the gradient by up to a quarter, or by 0.04 × 10²¹ V/m² where it is small.", "The remaining notes are on the crystal's structure and ground state.", "The ground state's bands, in r²SCAN, touch or overlap only slightly, and that functional can close a real gap."]}, "run_times": {"this_property": ["r²SCAN single point with electric field gradients, 2 runs (15 atoms, 800 eV cutoff): 24 s (448 k-points) and 38 s (900 k-points) on 16 vCPUs (Intel Xeon).", "r²SCAN single point (15 atoms, 448 k-points): 19 s on 16 vCPUs (Intel Xeon).", "Together these used 22 vCPU-minutes."]}}